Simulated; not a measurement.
{"material": "amorphous Ta₀.₇Hf₀.₃O₂.₃₅ on 4H-SiC", "family": "amorphous insulators on GaN and silicon carbide", "design": {"channel": "4H-SiC", "host": "Ta", "guest": "Hf", "share": 0.3, "nitrogen": 0}, "what": "one periodic stack of amorphous Ta₀.₇Hf₀.₃O₂.₃₅ and 4H-SiC(0001), with two interfaces", "formula": "Hf8Ta18C120H24O73Si120", "method": "Quenched from the melt with the learned potential PET-MAD, and partly relaxed in r²SCAN with the channel's inner planes held. The barriers use this stack's line-up, HSE06 edges for the channel, and dielectric-dependent PBE0 edges for the vibrating glass. The channel is two mirrored halves, whose backs are capped with hydrogen and face each other across a gap.", "check_against_measurements": {"summary": "Barriers for holes were compared with 18 photoemission values from three groups, mostly of simple oxides on GaN. A change of insulator within one group's values was 0.63 eV off, against 1.03 eV for predicting no change, but among the metal oxides alone it was hardly better than predicting no change. Barriers for electrons failed the same check (1.6 eV off, no better than no change), and oxynitrides, the interface's own dipole and the other properties are unchecked.", "properties": {"barrier for holes": {"bar": "missed, with an error in a change of 0.63 eV, where 0.5 was allowed and predicting no change gives 1.03", "least_change_taken_as_resolved": "0.65 eV"}}, "failed": {"barrier for electrons": "an error in a change of 1.63 eV, against a bar of 0.50 and 1.60 for predicting no change"}}, "known_limit": "Against 12 measured cases on GaN and SiC, ten of this method's conduction edges were within about 0.8 eV, as often high as low. MgO's was about 3 eV too low, and that of an oxide of Al and Ti 1.5 eV too high. So a change in the barrier for electrons between insulators was no better than predicting none.", "caveats": ["By our own rule, a cell is partly crystallised if its cations' strongest Bragg peak is over half a perfect crystal's. Glassy ones have 0.15 to 0.4 of it, and some lie between.", "The hybrid's gaps of these glasses can miss those of real films by about 2 eV either way. Silica's is 9.9 eV against a measured 8.9 (Afanas'ev and Stesmans, 2000), and MgO's barriers on GaN are 2.3 eV for holes and 0.1 for electrons, against a measured 1.2 and 2.8 (Supardan and colleagues, 2019)."], "quench_ps": 13.8, "partly_crystallised": false, "strongest_bragg_peak_of_the_cations": 0.318, "barriers_ev": {"electrons": 0.266, "holes": 2.342}, "r2scan_gap_at_one_k_point_ev": 2.144, "largest_force_left_ev_angstrom": 0.082, "structure_from_learned_potential": {"lattice_angstrom": [[9.228, 5.328, 0.0], [-9.228, 5.328, 0.0], [0.0, 0.0, 43.487]], "sites_fractional": [["Si", 0.0013, 0.5082, 0.6299], ["Si", 0.1638, 0.838, 0.6274], ["Si", 0.002, 0.0065, 0.6308], ["Si", 0.1599, 0.3344, 0.6314], ["Si", 0.3295, 0.6707, 0.6303], ["Si", 0.3355, 0.1696, 0.631], ["Si", 0.491, 0.5045, 0.6309], ["Si", 0.6652, 0.8391, 0.6294], ["Si", 0.5, 0.0038, 0.6298], ["Si", 0.665, 0.3368, 0.6291], ["Si", 0.8284, 0.6669, 0.632], ["Si", 0.8318, 0.1702, 0.6302], ["C", 0.1666, 0.6722, 0.6146], ["C", 0.334, 0.0045, 0.6153], ["C", 0.1692, 0.1717, 0.6164], ["C", 0.3258, 0.5021, 0.6159], ["C", 0.4972, 0.8358, 0.6155], ["C", 0.4978, 0.3387, 0.6165], ["C", 0.6629, 0.6688, 0.617], ["C", 0.8344, 0.0044, 0.6158], ["C", 0.6659, 0.1699, 0.6154], ["C", 0.8319, 0.5036, 0.6161], ["C", 0.9942, 0.8353, 0.616], ["C", 0.9969, 0.3373, 0.6161], ["Si", 0.167, 0.6673, 0.5718], ["Si", 0.3338, 0.001, 0.5721], ["Si", 0.1674, 0.1678, 0.5727], ["Si", 0.3316, 0.5, 0.5725], ["Si", 0.4992, 0.8335, 0.5722], ["Si", 0.4991, 0.3342, 0.5726], ["Si", 0.6661, 0.6668, 0.5729], ["Si", 0.8338, 0.0008, 0.5724], ["Si", 0.6668, 0.1671, 0.5721], ["Si", 0.8332, 0.5008, 0.5725], ["Si", 0.9981, 0.8334, 0.5725], ["Si", 0.9995, 0.3339, 0.5726], ["C", 0.1667, 0.5, 0.5579], ["C", 0.3333, 0.8333, 0.5579], ["C", 0.1667, 1.0, 0.5579], ["C", 0.3333, 0.3333, 0.5579], ["C", 0.5, 0.6667, 0.5579], ["C", 0.5, 0.1667, 0.5579], ["C", 0.6667, 0.5, 0.5579], ["C", 0.8333, 0.8333, 0.5579], ["C", 0.6667, 1.0, 0.5579], ["C", 0.8333, 0.3333, 0.5579], ["C", 0.0, 0.6667, 0.5579], ["C", 0.0, 0.1667, 0.5579], ["Si", 0.1667, 0.5, 0.5144], ["Si", 0.3333, 0.8333, 0.5144], ["Si", 0.1667, 1.0, 0.5144], ["Si", 0.3333, 0.3333, 0.5144], ["Si", 0.5, 0.6667, 0.5144], ["Si", 0.5, 0.1667, 0.5144], ["Si", 0.6667, 0.5, 0.5144], ["Si", 0.8333, 0.8333, 0.5144], ["Si", 0.6667, 1.0, 0.5144], ["Si", 0.8333, 0.3333, 0.5144], ["Si", 0.0, 0.6667, 0.5144], ["Si", 0.0, 0.1667, 0.5144], ["C", 0.1667, 0.6667, 0.4999], ["C", 0.3333, 0.0, 0.4999], ["C", 0.1667, 0.1667, 0.4999], ["C", 0.3333, 0.5, 0.4999], ["C", 0.5, 0.8333, 0.4999], ["C", 0.5, 0.3333, 0.4999], ["C", 0.6667, 0.6667, 0.4999], ["C", 0.8333, 0.0, 0.4999], ["C", 0.6667, 0.1667, 0.4999], ["C", 0.8333, 0.5, 0.4999], ["C", 0.0, 0.8333, 0.4999], ["C", 0.0, 0.3333, 0.4999], ["Si", 0.1667, 0.6667, 0.4565], ["Si", 0.3333, 0.0, 0.4565], ["Si", 0.1667, 0.1667, 0.4565], ["Si", 0.3333, 0.5, 0.4565], ["Si", 0.5, 0.8333, 0.4565], ["Si", 0.5, 0.3333, 0.4565], ["Si", 0.6667, 0.6667, 0.4565], ["Si", 0.8333, 0.0, 0.4565], ["Si", 0.6667, 0.1667, 0.4565], ["Si", 0.8333, 0.5, 0.4565], ["Si", 0.0, 0.8333, 0.4565], ["Si", 0.0, 0.3333, 0.4565], ["C", 1.0, 0.5, 0.4421], ["C", 0.1667, 0.8333, 0.4421], ["C", 0.0, 0.0, 0.4421], ["C", 0.1667, 0.3333, 0.4421], ["C", 0.3333, 0.6667, 0.4421], ["C", 0.3333, 0.1667, 0.4421], ["C", 0.5, 0.5, 0.4421], ["C", 0.6667, 0.8333, 0.4421], ["C", 0.5, 1.0, 0.4421], ["C", 0.6667, 0.3333, 0.4421], ["C", 0.8333, 0.6667, 0.4421], ["C", 0.8333, 0.1667, 0.4421], ["Si", 1.0, 0.5, 0.3986], ["Si", 0.1667, 0.8333, 0.3986], ["Si", 0.0, 0.0, 0.3986], ["Si", 0.1667, 0.3333, 0.3986], ["Si", 0.3333, 0.6667, 0.3986], ["Si", 0.3333, 0.1667, 0.3986], ["Si", 0.5, 0.5, 0.3986], ["Si", 0.6667, 0.8333, 0.3986], ["Si", 0.5, 1.0, 0.3986], ["Si", 0.6667, 0.3333, 0.3986], ["Si", 0.8333, 0.6667, 0.3986], ["Si", 0.8333, 0.1667, 0.3986], ["C", 0.1667, 0.6667, 0.3841], ["C", 0.3333, 0.0, 0.3841], ["C", 0.1667, 0.1667, 0.3841], ["C", 0.3333, 0.5, 0.3841], ["C", 0.5, 0.8333, 0.3841], ["C", 0.5, 0.3333, 0.3841], ["C", 0.6667, 0.6667, 0.3841], ["C", 0.8333, 0.0, 0.3841], ["C", 0.6667, 0.1667, 0.3841], ["C", 0.8333, 0.5, 0.3841], ["C", 0.0, 0.8333, 0.3841], ["C", 0.0, 0.3333, 0.3841], ["H", 0.1667, 0.6667, 0.3595], ["H", 0.3333, 0.0, 0.3595], ["H", 0.1667, 0.1667, 0.3595], ["H", 0.3333, 0.5, 0.3595], ["H", 0.5, 0.8333, 0.3595], ["H", 0.5, 0.3333, 0.3595], ["H", 0.6667, 0.6667, 0.3595], ["H", 0.8333, 0.0, 0.3595], ["H", 0.6667, 0.1667, 0.3595], ["H", 0.8333, 0.5, 0.3595], ["H", 0.0, 0.8333, 0.3595], ["H", 0.0, 0.3333, 0.3595], ["Si", 0.9964, 0.4922, 0.998], ["Si", 0.1637, 0.8305, 0.0005], ["Si", 0.996, 0.9986, 0.0], ["Si", 0.1638, 0.328, 0.0001], ["Si", 0.3311, 0.6664, 0.0], ["Si", 0.3306, 0.1642, 0.999], ["Si", 0.4957, 0.4993, 1.0], ["Si", 0.6652, 0.8317, 0.9987], ["Si", 0.4962, 0.9981, 0.0006], ["Si", 0.6666, 0.3319, 0.0003], ["Si", 0.8309, 0.6669, 0.9979], ["Si", 0.8299, 0.1625, 0.001], ["C", 0.163, 0.6628, 0.0136], ["C", 0.3303, 0.9982, 0.0147], ["C", 0.1644, 0.1628, 0.0144], ["C", 0.3289, 0.4985, 0.0141], ["C", 0.4988, 0.8321, 0.0139], ["C", 0.4977, 0.3324, 0.0136], ["C", 0.6642, 0.6649, 0.0139], ["C", 0.8301, 0.9959, 0.0147], ["C", 0.663, 0.1637, 0.015], ["C", 0.8333, 0.5006, 0.0132], ["C", 0.9977, 0.8322, 0.0137], ["C", 0.9986, 0.3296, 0.0147], ["Si", 0.1658, 0.6655, 0.0575], ["Si", 0.3328, 1.0, 0.0579], ["Si", 0.1661, 0.1658, 0.0578], ["Si", 0.3323, 0.4998, 0.0578], ["Si", 0.5002, 0.8332, 0.0577], ["Si", 0.4997, 0.3333, 0.0574], ["Si", 0.6665, 0.6663, 0.0574], ["Si", 0.8327, 0.999, 0.0579], ["Si", 0.6659, 0.1661, 0.0581], ["Si", 0.8336, 0.5005, 0.0571], ["Si", 0.9994, 0.8331, 0.0575], ["Si", 0.0, 0.333, 0.0578], ["C", 0.1667, 0.5, 0.0722], ["C", 0.3333, 0.8333, 0.0722], ["C", 0.1667, 1.0, 0.0722], ["C", 0.3333, 0.3333, 0.0722], ["C", 0.5, 0.6667, 0.0722], ["C", 0.5, 0.1667, 0.0722], ["C", 0.6667, 0.5, 0.0722], ["C", 0.8333, 0.8333, 0.0722], ["C", 0.6667, 1.0, 0.0722], ["C", 0.8333, 0.3333, 0.0722], ["C", 0.0, 0.6667, 0.0722], ["C", 0.0, 0.1667, 0.0722], ["Si", 0.1667, 0.5, 0.1158], ["Si", 0.3333, 0.8333, 0.1158], ["Si", 0.1667, 1.0, 0.1158], ["Si", 0.3333, 0.3333, 0.1158], ["Si", 0.5, 0.6667, 0.1158], ["Si", 0.5, 0.1667, 0.1158], ["Si", 0.6667, 0.5, 0.1158], ["Si", 0.8333, 0.8333, 0.1158], ["Si", 0.6667, 1.0, 0.1158], ["Si", 0.8333, 0.3333, 0.1158], ["Si", 0.0, 0.6667, 0.1158], ["Si", 0.0, 0.1667, 0.1158], ["C", 0.1667, 0.6667, 0.1303], ["C", 0.3333, 0.0, 0.1303], ["C", 0.1667, 0.1667, 0.1303], ["C", 0.3333, 0.5, 0.1303], ["C", 0.5, 0.8333, 0.1303], ["C", 0.5, 0.3333, 0.1303], ["C", 0.6667, 0.6667, 0.1303], ["C", 0.8333, 0.0, 0.1303], ["C", 0.6667, 0.1667, 0.1303], ["C", 0.8333, 0.5, 0.1303], ["C", 0.0, 0.8333, 0.1303], ["C", 0.0, 0.3333, 0.1303], ["Si", 0.1667, 0.6667, 0.1737], ["Si", 0.3333, 0.0, 0.1737], ["Si", 0.1667, 0.1667, 0.1737], ["Si", 0.3333, 0.5, 0.1737], ["Si", 0.5, 0.8333, 0.1737], ["Si", 0.5, 0.3333, 0.1737], ["Si", 0.6667, 0.6667, 0.1737], ["Si", 0.8333, 0.0, 0.1737], ["Si", 0.6667, 0.1667, 0.1737], ["Si", 0.8333, 0.5, 0.1737], ["Si", 0.0, 0.8333, 0.1737], ["Si", 0.0, 0.3333, 0.1737], ["C", 1.0, 0.5, 0.188], ["C", 0.1667, 0.8333, 0.188], ["C", 0.0, 0.0, 0.188], ["C", 0.1667, 0.3333, 0.188], ["C", 0.3333, 0.6667, 0.188], ["C", 0.3333, 0.1667, 0.188], ["C", 0.5, 0.5, 0.188], ["C", 0.6667, 0.8333, 0.188], ["C", 0.5, 1.0, 0.188], ["C", 0.6667, 0.3333, 0.188], ["C", 0.8333, 0.6667, 0.188], ["C", 0.8333, 0.1667, 0.188], ["Si", 1.0, 0.5, 0.2316], ["Si", 0.1667, 0.8333, 0.2316], ["Si", 0.0, 0.0, 0.2316], ["Si", 0.1667, 0.3333, 0.2316], ["Si", 0.3333, 0.6667, 0.2316], ["Si", 0.3333, 0.1667, 0.2316], ["Si", 0.5, 0.5, 0.2316], ["Si", 0.6667, 0.8333, 0.2316], ["Si", 0.5, 1.0, 0.2316], ["Si", 0.6667, 0.3333, 0.2316], ["Si", 0.8333, 0.6667, 0.2316], ["Si", 0.8333, 0.1667, 0.2316], ["C", 0.1667, 0.6667, 0.2461], ["C", 0.3333, 0.0, 0.2461], ["C", 0.1667, 0.1667, 0.2461], ["C", 0.3333, 0.5, 0.2461], ["C", 0.5, 0.8333, 0.2461], ["C", 0.5, 0.3333, 0.2461], ["C", 0.6667, 0.6667, 0.2461], ["C", 0.8333, 0.0, 0.2461], ["C", 0.6667, 0.1667, 0.2461], ["C", 0.8333, 0.5, 0.2461], ["C", 0.0, 0.8333, 0.2461], ["C", 0.0, 0.3333, 0.2461], ["H", 0.1667, 0.6667, 0.2707], ["H", 0.3333, 0.0, 0.2707], ["H", 0.1667, 0.1667, 0.2707], ["H", 0.3333, 0.5, 0.2707], ["H", 0.5, 0.8333, 0.2707], ["H", 0.5, 0.3333, 0.2707], ["H", 0.6667, 0.6667, 0.2707], ["H", 0.8333, 0.0, 0.2707], ["H", 0.6667, 0.1667, 0.2707], ["H", 0.8333, 0.5, 0.2707], ["H", 0.0, 0.8333, 0.2707], ["H", 0.0, 0.3333, 0.2707], ["Ta", 0.8131, 0.7517, 0.8004], ["O", 0.657, 0.854, 0.6665], ["O", 0.3474, 0.1589, 0.6694], ["O", 0.1696, 0.3087, 0.9625], ["O", 0.1178, 0.1521, 0.7233], ["Ta", 0.1162, 0.1631, 0.9312], ["O", 0.6209, 0.6492, 0.7121], ["O", 0.9997, 0.2221, 0.9126], ["O", 0.9037, 0.7216, 0.8371], ["Ta", 0.8131, 0.672, 0.7146], ["O", 0.6516, 0.3271, 0.6666], ["O", 0.2654, 0.2073, 0.904], ["O", 0.4302, 0.2097, 0.8554], ["O", 0.1329, 0.3217, 0.6688], ["O", 0.3604, 0.1716, 0.7266], ["O", 0.9883, 0.0024, 0.9613], ["O", 0.5508, 0.3662, 0.9061], ["Ta", 0.4291, 0.6022, 0.703], ["Ta", 0.9252, 0.5421, 0.8202], ["O", 0.706, 0.827, 0.8207], ["O", 0.0406, 0.6545, 0.7878], ["O", 0.6054, 0.1211, 0.7193], ["O", 0.221, 0.8676, 0.718], ["Ta", 0.1342, 0.0915, 0.8158], ["Ta", 0.2912, 0.2726, 0.7555], ["O", 0.5593, 0.1827, 0.7952], ["O", 0.303, 0.5784, 0.8417], ["O", 0.8555, 0.4621, 0.9069], ["O", 0.9894, 0.4679, 0.9613], ["O", 0.0014, 0.405, 0.8279], ["O", 0.3359, 0.4366, 0.7277], ["Ta", 0.0413, 0.8213, 0.8768], ["Hf", 0.1656, 0.0069, 0.6999], ["O", 0.8305, 0.1623, 0.6682], ["Hf", 0.2867, 0.7297, 0.8646], ["O", 0.8174, 0.6543, 0.6697], ["Hf", 0.8167, 0.8218, 0.9302], ["O", 0.2654, 0.1131, 0.7856], ["O", 0.0315, 0.9482, 0.9074], ["Hf", 0.0403, 0.5108, 0.7546], ["O", 0.8256, 0.158, 0.9643], ["Hf", 0.8666, 0.3005, 0.9309], ["O", 0.7573, 0.4051, 0.8492], ["Ta", 0.4477, 0.6115, 0.9303], ["Ta", 0.6364, 0.9721, 0.6979], ["O", 0.1435, 0.2581, 0.7864], ["O", 0.1448, 0.9751, 0.8481], ["O", 0.969, 0.6068, 0.7213], ["Hf", 0.5284, 0.1158, 0.8372], ["O", 0.3412, 0.4728, 0.9015], ["O", 0.7841, 0.9321, 0.8901], ["Ta", 0.7276, 0.4902, 0.884], ["O", 0.9577, 0.8559, 0.7139], ["O", 0.4776, 0.5076, 0.9626], ["Hf", 0.6468, 0.3669, 0.7739], ["Ta", 0.3933, 0.3523, 0.8726], ["O", 0.0794, 0.6609, 0.8513], ["O", 0.2457, 0.2979, 0.8397], ["O", 0.5137, 0.0153, 0.6675], ["O", 0.1612, 0.8442, 0.6649], ["O", 0.1625, 0.7711, 0.9003], ["O", 0.465, 0.3893, 0.7745], ["Ta", 0.7826, 0.9854, 0.8509], ["O", 0.8154, 0.0331, 0.717], ["O", 0.8336, 0.6898, 0.9607], ["O", 0.7015, 0.1007, 0.8481], ["O", 0.0238, 0.0275, 0.6681], ["O", 0.2029, 0.5209, 0.7809], ["O", 0.4758, 0.9915, 0.9623], ["O", 0.5012, 0.8053, 0.7176], ["O", 0.6718, 0.1809, 0.9125], ["O", 0.8511, 0.3969, 0.7789], ["O", 0.8482, 0.6977, 0.8932], ["O", 0.6452, 0.3933, 0.7262], ["O", 0.6682, 0.3197, 0.9631], ["Ta", 0.5348, 0.2285, 0.7009], ["O", 0.222, 0.6033, 0.722], ["Ta", 0.3186, 0.8473, 0.9346], ["O", 0.6204, 0.6746, 0.9122], ["O", 0.9884, 0.3316, 0.7268], ["O", 0.4594, 0.5086, 0.6677], ["Hf", 0.513, 0.1924, 0.9325], ["Ta", 0.1518, 0.6919, 0.6957], ["O", 0.3948, 0.9054, 0.8417], ["O", 0.1736, 0.8275, 0.9625], ["O", 0.7815, 0.6985, 0.7588], ["Ta", 0.9901, 0.2, 0.7005], ["O", 0.9813, 0.9309, 0.7941], ["O", 0.968, 0.1015, 0.837], ["O", 0.5657, 0.5085, 0.8594], ["O", 0.0228, 0.5387, 0.6666], ["O", 0.3922, 0.7493, 0.9062], ["Ta", 0.1744, 0.4212, 0.8169], ["O", 0.3416, 0.6828, 0.9613], ["O", 0.3308, 0.1618, 0.9614], ["O", 0.3224, 0.6731, 0.6687], ["O", 0.7419, 0.5381, 0.8029], ["O", 0.3791, 0.0067, 0.9099], ["O", 0.6673, 0.828, 0.961]]}, "structure_after_r2scan": {"lattice_angstrom": [[9.228, 5.328, 0.0], [-9.228, 5.328, 0.0], [0.0, 0.0, 43.487]], "sites_fractional": [["Si", 0.0039, 0.5067, 0.6302], ["Si", 0.1663, 0.8362, 0.6276], ["Si", 0.0046, 0.0051, 0.6311], ["Si", 0.163, 0.3333, 0.6312], ["Si", 0.3328, 0.67, 0.6302], ["Si", 0.3376, 0.1678, 0.631], ["Si", 0.4945, 0.5033, 0.6306], ["Si", 0.6674, 0.8369, 0.6293], ["Si", 0.5034, 0.0037, 0.6304], ["Si", 0.6679, 0.3359, 0.6292], ["Si", 0.8311, 0.6654, 0.6319], ["Si", 0.8345, 0.1685, 0.6306], ["C", 0.1689, 0.6708, 0.6147], ["C", 0.3363, 0.0027, 0.6155], ["C", 0.1711, 0.1703, 0.6165], ["C", 0.3288, 0.5011, 0.6161], ["C", 0.5, 0.8356, 0.6157], ["C", 0.5003, 0.3375, 0.6167], ["C", 0.6657, 0.6677, 0.6169], ["C", 0.8365, 0.0028, 0.6161], ["C", 0.6686, 0.1691, 0.6157], ["C", 0.8345, 0.5024, 0.6162], ["C", 0.997, 0.8344, 0.6163], ["C", 0.9992, 0.3361, 0.6164], ["Si", 0.1674, 0.6671, 0.5718], ["Si", 0.3343, 0.0006, 0.5722], ["Si", 0.1678, 0.1674, 0.5728], ["Si", 0.3319, 0.4998, 0.5725], ["Si", 0.4994, 0.8337, 0.5723], ["Si", 0.4994, 0.334, 0.5726], ["Si", 0.6666, 0.6666, 0.5728], ["Si", 0.8343, 0.0005, 0.5725], ["Si", 0.6673, 0.1669, 0.5723], ["Si", 0.8337, 0.5005, 0.5725], ["Si", 0.9985, 0.8333, 0.5726], ["Si", 0.9996, 0.3337, 0.5727], ["C", 0.1667, 0.5, 0.5579], ["C", 0.3333, 0.8333, 0.5579], ["C", 0.1667, 1.0, 0.5579], ["C", 0.3333, 0.3333, 0.5579], ["C", 0.5, 0.6667, 0.5579], ["C", 0.5, 0.1667, 0.5579], ["C", 0.6667, 0.5, 0.5579], ["C", 0.8333, 0.8333, 0.5579], ["C", 0.6667, 1.0, 0.5579], ["C", 0.8333, 0.3333, 0.5579], ["C", 0.0, 0.6667, 0.5579], ["C", 0.0, 0.1667, 0.5579], ["Si", 0.1667, 0.5, 0.5144], ["Si", 0.3333, 0.8333, 0.5144], ["Si", 0.1667, 1.0, 0.5144], ["Si", 0.3333, 0.3333, 0.5144], ["Si", 0.5, 0.6667, 0.5144], ["Si", 0.5, 0.1667, 0.5144], ["Si", 0.6667, 0.5, 0.5144], ["Si", 0.8333, 0.8333, 0.5144], ["Si", 0.6667, 1.0, 0.5144], ["Si", 0.8333, 0.3333, 0.5144], ["Si", 0.0, 0.6667, 0.5144], ["Si", 0.0, 0.1667, 0.5144], ["C", 0.1667, 0.6667, 0.4999], ["C", 0.3333, 0.0, 0.4999], ["C", 0.1667, 0.1667, 0.4999], ["C", 0.3333, 0.5, 0.4999], ["C", 0.5, 0.8333, 0.4999], ["C", 0.5, 0.3333, 0.4999], ["C", 0.6667, 0.6667, 0.4999], ["C", 0.8333, 0.0, 0.4999], ["C", 0.6667, 0.1667, 0.4999], ["C", 0.8333, 0.5, 0.4999], ["C", 0.0, 0.8333, 0.4999], ["C", 0.0, 0.3333, 0.4999], ["Si", 0.1667, 0.6667, 0.4565], ["Si", 0.3333, 0.0, 0.4565], ["Si", 0.1667, 0.1667, 0.4565], ["Si", 0.3333, 0.5, 0.4565], ["Si", 0.5, 0.8333, 0.4565], ["Si", 0.5, 0.3333, 0.4565], ["Si", 0.6667, 0.6667, 0.4565], ["Si", 0.8333, 0.0, 0.4565], ["Si", 0.6667, 0.1667, 0.4565], ["Si", 0.8333, 0.5, 0.4565], ["Si", 0.0, 0.8333, 0.4565], ["Si", 0.0, 0.3333, 0.4565], ["C", 1.0, 0.5, 0.4421], ["C", 0.1667, 0.8333, 0.4421], ["C", 0.0, 0.0, 0.4421], ["C", 0.1667, 0.3333, 0.4421], ["C", 0.3333, 0.6667, 0.4421], ["C", 0.3333, 0.1667, 0.4421], ["C", 0.5, 0.5, 0.4421], ["C", 0.6667, 0.8333, 0.4421], ["C", 0.5, 1.0, 0.4421], ["C", 0.6667, 0.3333, 0.4421], ["C", 0.8333, 0.6667, 0.4421], ["C", 0.8333, 0.1667, 0.4421], ["Si", 1.0, 0.5, 0.3986], ["Si", 0.1667, 0.8333, 0.3986], ["Si", 0.0, 0.0, 0.3986], ["Si", 0.1667, 0.3333, 0.3986], ["Si", 0.3333, 0.6667, 0.3986], ["Si", 0.3333, 0.1667, 0.3986], ["Si", 0.5, 0.5, 0.3986], ["Si", 0.6667, 0.8333, 0.3986], ["Si", 0.5, 1.0, 0.3986], ["Si", 0.6667, 0.3333, 0.3986], ["Si", 0.8333, 0.6667, 0.3986], ["Si", 0.8333, 0.1667, 0.3986], ["C", 0.1667, 0.6667, 0.3841], ["C", 0.3333, 0.0, 0.3841], ["C", 0.1667, 0.1667, 0.3841], ["C", 0.3333, 0.5, 0.3841], ["C", 0.5, 0.8333, 0.3841], ["C", 0.5, 0.3333, 0.3841], ["C", 0.6667, 0.6667, 0.3841], ["C", 0.8333, 0.0, 0.3841], ["C", 0.6667, 0.1667, 0.3841], ["C", 0.8333, 0.5, 0.3841], ["C", 0.0, 0.8333, 0.3841], ["C", 0.0, 0.3333, 0.3841], ["H", 0.1667, 0.6667, 0.3595], ["H", 0.3333, 0.0, 0.3595], ["H", 0.1667, 0.1667, 0.3595], ["H", 0.3333, 0.5, 0.3595], ["H", 0.5, 0.8333, 0.3595], ["H", 0.5, 0.3333, 0.3595], ["H", 0.6667, 0.6667, 0.3595], ["H", 0.8333, 0.0, 0.3595], ["H", 0.6667, 0.1667, 0.3595], ["H", 0.8333, 0.5, 0.3595], ["H", 0.0, 0.8333, 0.3595], ["H", 0.0, 0.3333, 0.3595], ["Si", 0.9963, 0.4893, 0.9977], ["Si", 0.1665, 0.8294, 0.0005], ["Si", 0.999, 0.9991, 0.0005], ["Si", 0.1663, 0.3281, 0.0007], ["Si", 0.3335, 0.6656, 0.0002], ["Si", 0.331, 0.163, 0.9997], ["Si", 0.4982, 0.4987, 0.0003], ["Si", 0.6668, 0.8302, 0.9987], ["Si", 0.4994, 0.999, 0.0012], ["Si", 0.6653, 0.3299, 0.9999], ["Si", 0.8337, 0.6664, 0.9986], ["Si", 0.8304, 0.1618, 0.0006], ["C", 0.1637, 0.6605, 0.0133], ["C", 0.3321, 0.9975, 0.0148], ["C", 0.1658, 0.1627, 0.015], ["C", 0.3314, 0.4983, 0.0142], ["C", 0.501, 0.832, 0.014], ["C", 0.4982, 0.3315, 0.0138], ["C", 0.6663, 0.6644, 0.014], ["C", 0.8314, 0.9955, 0.0143], ["C", 0.6652, 0.1643, 0.0151], ["C", 0.8335, 0.4986, 0.0128], ["C", 0.0007, 0.8323, 0.0137], ["C", 0.9994, 0.3281, 0.0145], ["Si", 0.1657, 0.6649, 0.0573], ["Si", 0.333, 0.9998, 0.058], ["Si", 0.1663, 0.1656, 0.0581], ["Si", 0.3327, 0.4998, 0.0578], ["Si", 0.5006, 0.8332, 0.0577], ["Si", 0.4997, 0.3331, 0.0575], ["Si", 0.6668, 0.6663, 0.0575], ["Si", 0.8328, 0.9989, 0.0577], ["Si", 0.6663, 0.1662, 0.0581], ["Si", 0.8335, 0.5, 0.057], ["Si", 0.0002, 0.8332, 0.0576], ["Si", 1.0, 0.3326, 0.0577], ["C", 0.1667, 0.5, 0.0722], ["C", 0.3333, 0.8333, 0.0722], ["C", 0.1667, 1.0, 0.0722], ["C", 0.3333, 0.3333, 0.0722], ["C", 0.5, 0.6667, 0.0722], ["C", 0.5, 0.1667, 0.0722], ["C", 0.6667, 0.5, 0.0722], ["C", 0.8333, 0.8333, 0.0722], ["C", 0.6667, 1.0, 0.0722], ["C", 0.8333, 0.3333, 0.0722], ["C", 0.0, 0.6667, 0.0722], ["C", 0.0, 0.1667, 0.0722], ["Si", 0.1667, 0.5, 0.1158], ["Si", 0.3333, 0.8333, 0.1158], ["Si", 0.1667, 1.0, 0.1158], ["Si", 0.3333, 0.3333, 0.1158], ["Si", 0.5, 0.6667, 0.1158], ["Si", 0.5, 0.1667, 0.1158], ["Si", 0.6667, 0.5, 0.1158], ["Si", 0.8333, 0.8333, 0.1158], ["Si", 0.6667, 1.0, 0.1158], ["Si", 0.8333, 0.3333, 0.1158], ["Si", 0.0, 0.6667, 0.1158], ["Si", 0.0, 0.1667, 0.1158], ["C", 0.1667, 0.6667, 0.1303], ["C", 0.3333, 0.0, 0.1303], ["C", 0.1667, 0.1667, 0.1303], ["C", 0.3333, 0.5, 0.1303], ["C", 0.5, 0.8333, 0.1303], ["C", 0.5, 0.3333, 0.1303], ["C", 0.6667, 0.6667, 0.1303], ["C", 0.8333, 0.0, 0.1303], ["C", 0.6667, 0.1667, 0.1303], ["C", 0.8333, 0.5, 0.1303], ["C", 0.0, 0.8333, 0.1303], ["C", 0.0, 0.3333, 0.1303], ["Si", 0.1667, 0.6667, 0.1737], ["Si", 0.3333, 0.0, 0.1737], ["Si", 0.1667, 0.1667, 0.1737], ["Si", 0.3333, 0.5, 0.1737], ["Si", 0.5, 0.8333, 0.1737], ["Si", 0.5, 0.3333, 0.1737], ["Si", 0.6667, 0.6667, 0.1737], ["Si", 0.8333, 0.0, 0.1737], ["Si", 0.6667, 0.1667, 0.1737], ["Si", 0.8333, 0.5, 0.1737], ["Si", 0.0, 0.8333, 0.1737], ["Si", 0.0, 0.3333, 0.1737], ["C", 1.0, 0.5, 0.188], ["C", 0.1667, 0.8333, 0.188], ["C", 0.0, 0.0, 0.188], ["C", 0.1667, 0.3333, 0.188], ["C", 0.3333, 0.6667, 0.188], ["C", 0.3333, 0.1667, 0.188], ["C", 0.5, 0.5, 0.188], ["C", 0.6667, 0.8333, 0.188], ["C", 0.5, 1.0, 0.188], ["C", 0.6667, 0.3333, 0.188], ["C", 0.8333, 0.6667, 0.188], ["C", 0.8333, 0.1667, 0.188], ["Si", 1.0, 0.5, 0.2316], ["Si", 0.1667, 0.8333, 0.2316], ["Si", 0.0, 0.0, 0.2316], ["Si", 0.1667, 0.3333, 0.2316], ["Si", 0.3333, 0.6667, 0.2316], ["Si", 0.3333, 0.1667, 0.2316], ["Si", 0.5, 0.5, 0.2316], ["Si", 0.6667, 0.8333, 0.2316], ["Si", 0.5, 1.0, 0.2316], ["Si", 0.6667, 0.3333, 0.2316], ["Si", 0.8333, 0.6667, 0.2316], ["Si", 0.8333, 0.1667, 0.2316], ["C", 0.1667, 0.6667, 0.2461], ["C", 0.3333, 0.0, 0.2461], ["C", 0.1667, 0.1667, 0.2461], ["C", 0.3333, 0.5, 0.2461], ["C", 0.5, 0.8333, 0.2461], ["C", 0.5, 0.3333, 0.2461], ["C", 0.6667, 0.6667, 0.2461], ["C", 0.8333, 0.0, 0.2461], ["C", 0.6667, 0.1667, 0.2461], ["C", 0.8333, 0.5, 0.2461], ["C", 0.0, 0.8333, 0.2461], ["C", 0.0, 0.3333, 0.2461], ["H", 0.1667, 0.6667, 0.2707], ["H", 0.3333, 0.0, 0.2707], ["H", 0.1667, 0.1667, 0.2707], ["H", 0.3333, 0.5, 0.2707], ["H", 0.5, 0.8333, 0.2707], ["H", 0.5, 0.3333, 0.2707], ["H", 0.6667, 0.6667, 0.2707], ["H", 0.8333, 0.0, 0.2707], ["H", 0.6667, 0.1667, 0.2707], ["H", 0.8333, 0.5, 0.2707], ["H", 0.0, 0.8333, 0.2707], ["H", 0.0, 0.3333, 0.2707], ["Ta", 0.8395, 0.7397, 0.8005], ["O", 0.6592, 0.8458, 0.6666], ["O", 0.35, 0.1546, 0.6692], ["O", 0.1771, 0.3111, 0.9632], ["O", 0.1321, 0.1485, 0.7233], ["Ta", 0.1405, 0.1679, 0.9326], ["O", 0.6313, 0.6417, 0.7137], ["O", 0.0168, 0.2213, 0.914], ["O", 0.9164, 0.7026, 0.8411], ["Ta", 0.825, 0.6632, 0.7144], ["O", 0.6595, 0.3275, 0.6668], ["O", 0.3038, 0.2296, 0.9075], ["O", 0.4608, 0.2192, 0.8622], ["O", 0.1401, 0.3202, 0.6689], ["O", 0.3754, 0.1651, 0.7259], ["O", 0.9972, 0.0058, 0.9617], ["O", 0.5847, 0.3979, 0.9075], ["Ta", 0.4436, 0.6008, 0.7034], ["Ta", 0.9515, 0.536, 0.8224], ["O", 0.7375, 0.822, 0.8196], ["O", 0.0468, 0.6468, 0.788], ["O", 0.6201, 0.115, 0.7207], ["O", 0.2307, 0.8623, 0.718], ["Ta", 0.1638, 0.0857, 0.8156], ["Ta", 0.3131, 0.27, 0.7551], ["O", 0.5814, 0.1881, 0.8024], ["O", 0.3304, 0.5805, 0.8409], ["O", 0.8771, 0.4641, 0.9054], ["O", 0.9868, 0.4591, 0.9609], ["O", 0.0266, 0.4005, 0.8308], ["O", 0.3512, 0.4348, 0.7282], ["Ta", 0.0702, 0.8242, 0.8789], ["Hf", 0.1759, 0.0012, 0.6994], ["O", 0.8354, 0.1569, 0.6688], ["Hf", 0.3202, 0.7352, 0.8652], ["O", 0.8222, 0.6497, 0.6697], ["Hf", 0.8392, 0.8283, 0.931], ["O", 0.2894, 0.1083, 0.7842], ["O", 0.0665, 0.9556, 0.909], ["Hf", 0.0529, 0.5034, 0.7546], ["O", 0.8209, 0.1549, 0.9636], ["Hf", 0.8724, 0.2949, 0.9298], ["O", 0.7744, 0.3957, 0.85], ["Ta", 0.4763, 0.6288, 0.9313], ["Ta", 0.6489, 0.9693, 0.6982], ["O", 0.173, 0.2567, 0.787], ["O", 0.1726, 0.974, 0.8491], ["O", 0.9792, 0.6004, 0.7218], ["Hf", 0.5764, 0.1386, 0.8454], ["O", 0.3709, 0.4921, 0.901], ["O", 0.8215, 0.934, 0.8883], ["Ta", 0.7548, 0.504, 0.8832], ["O", 0.9687, 0.8475, 0.7138], ["O", 0.488, 0.5099, 0.9626], ["Hf", 0.6677, 0.3553, 0.7757], ["Ta", 0.4212, 0.3695, 0.8731], ["O", 0.1149, 0.6669, 0.8499], ["O", 0.2758, 0.2986, 0.8401], ["O", 0.5214, 0.0174, 0.6686], ["O", 0.1647, 0.8392, 0.6652], ["O", 0.1823, 0.7592, 0.9006], ["O", 0.488, 0.3832, 0.7737], ["Ta", 0.8165, 0.9836, 0.8489], ["O", 0.8264, 0.0247, 0.7171], ["O", 0.8421, 0.6915, 0.9613], ["O", 0.7454, 0.1059, 0.8483], ["O", 0.0272, 0.0247, 0.6687], ["O", 0.2131, 0.5137, 0.7815], ["O", 0.4842, 0.9948, 0.9627], ["O", 0.5136, 0.8024, 0.7183], ["O", 0.6711, 0.188, 0.9096], ["O", 0.8709, 0.3827, 0.7801], ["O", 0.8802, 0.7057, 0.8967], ["O", 0.6615, 0.3814, 0.727], ["O", 0.6579, 0.3146, 0.9628], ["Ta", 0.5484, 0.22, 0.7009], ["O", 0.2333, 0.5997, 0.7223], ["Ta", 0.333, 0.8512, 0.9359], ["O", 0.6466, 0.6847, 0.9119], ["O", 0.0014, 0.3244, 0.7267], ["O", 0.4681, 0.5085, 0.6678], ["Hf", 0.5108, 0.204, 0.93], ["Ta", 0.1633, 0.6871, 0.6954], ["O", 0.4385, 0.9224, 0.8476], ["O", 0.1815, 0.8261, 0.9625], ["O", 0.7996, 0.6909, 0.7592], ["Ta", 0.0017, 0.1923, 0.7001], ["O", 0.0144, 0.9155, 0.796], ["O", 0.0014, 0.1036, 0.8346], ["O", 0.5935, 0.5177, 0.8578], ["O", 0.0273, 0.5352, 0.667], ["O", 0.4232, 0.7658, 0.9075], ["Ta", 0.1983, 0.4185, 0.8176], ["O", 0.3498, 0.6825, 0.9616], ["O", 0.3252, 0.1592, 0.9619], ["O", 0.3288, 0.6736, 0.6688], ["O", 0.7642, 0.528, 0.8037], ["O", 0.377, 0.0078, 0.9114], ["O", 0.6686, 0.8222, 0.9605]]}, "definitions": "The barrier for holes is the channel's valence edge less the insulator's, and that for electrons is the insulator's conduction edge less the channel's. By our own rule, the glass's valence edge passes over one filled level for every 20 anions, which in oxides usually puts it 0.2 to 0.7 eV under the highest, and with nitrogen can put it further. Its conduction edge passes over up to as many empty levels that are spread over fewer than ten atoms.", "run_times": ["r²SCAN and HSE06 on the channel's crystal (8 atoms): 8 s on 16 vCPUs (Intel Xeon).", "melt, quench and vibrations of the glass with PET-MAD, 6 runs (97 atoms): 1,628 to 2,008 s each on 4 vCPUs (AMD EPYC).", "r²SCAN relaxation of the glass in the DFT code, 6 runs (97 atoms): 129 to 604 s each on 16 vCPUs (AMD EPYC, Intel Xeon).", "levels of the glass in the DFT code, once with HSE06 and twice with dielectric-dependent PBE0, 6 runs (97 atoms): 219 to 440 s each on 16 vCPUs (AMD EPYC, Intel Xeon).", "melt and quench of the insulator on the channel with PET-MAD, 10 runs (267 atoms): 796 to 1,703 s each on 16 vCPUs (AMD EPYC, Intel Xeon).", "r²SCAN relaxation of the stack in the DFT code, 10 runs (363 atoms): 276 to 622 s each on 16 vCPUs (AMD EPYC, Intel Xeon)."]}